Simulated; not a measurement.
{"step": "CH3CH2CH3* → CH3CH2CH2* + H*", "face": "TiSi(210)", "about": "Part of a network of reactions for the thermal atomic layer deposition of TiSi on itself. The slab was cut from the crystal at rev-vdW-DF2's lattice (a = 6.520, b = 3.632, c = 4.994 Å), and is 8.2 Å thick, with its lowest 56% of atoms held and Si outermost. In rev-vdW-DF2 it had the lowest surface energy of 38 endings of 9 low-index faces that aren't polar, each in its smallest cell, at chemical potentials midway between those of the film's equilibria with its two neighbouring solids. In rev-vdW-DF2's tests of this slab with Cl, CO and an adatom, a finer k-mesh than the energies' moved an energy of adsorption by up to 0.005 eV (0.3%), a wider cell (where the site was the same) by 0.006 eV (0.4%), and more held layers by 0.03 eV (1.6%), where the percentages are of those energies' mean size.", "method": "Plane-wave PAW DFT in our DFT code. rev-vdW-DF2 made the structures and vibrations, from starts that learned potentials proposed, and r²SCAN+rVV10, optB88-vdW and RPBE are single points on those structures. optB88-vdW is close kin to rev-vdW-DF2, so their agreement shows little, and RPBE has no dispersion, so it binds large fragments too weakly. A star marks what is adsorbed. Each fragment is alone in its cell on a clean face, where a film that grows is crowded and rough. Energies are electronic, with no zero-point energy unless they say so. The slab is Ti32Si32, with its lowest 36 atoms held, in a cell of 0.97 nm² by 27.5 Å, with a dipole correction. Its k-mesh is 2×2 shifted for structures and 3×3 shifted for energies, which are extrapolated from a Gaussian smearing of 0.2 eV. Each energy had a search for lower electronic states. rev-vdW-DF2's also tested for a magnet, and the other methods have spin only where it found one. Wavenumbers are with the slab held still, so by the reduced mass the stretch of a bond to one of its atoms is too low, by up to about half where that atom is much the lighter. Reactants and products are each at their lowest found, and apart, from runs that aren't among those timed here. Free molecules and solids were relaxed in rev-vdW-DF2 too, in cells and meshes of their own, and each method has one cutoff for them and the slab. Atoms count as bonded within 1.22 times the sum of their covalent radii plus 0.1 Å, and hollows of different stacking aren't told apart.", "search": "The learned potential PET-MAD began 18 scans and 40 guesses with the bonds half made, and refined the lowest, which it also tried at 24 other places. Another learned potential climbed from 32 copies of the lowest tops. DFT tried 4 of the lowest paths, and a lower one may exist. Moves between sites and conformers are taken to be faster than the step. One calculator jumped between all these structures, which is the likely cause of any warning on its trajectory's energy.", "known_errors": ["Against 15 barriers of small molecules on Ru, Rh, Ir and NiAl, derived from measurements (three are those of functionals that match molecular beams, one of them RPBE), the mean absolute error was 0.41 eV (46% of the mean size) in rev-vdW-DF2, 0.50 (55%) in r²SCAN+rVV10, 0.35 (39%) in optB88-vdW and 0.16 (18%) in RPBE. On average rev-vdW-DF2 put the 7 from the gas 0.56 eV (77%) too low, the 5 splittings on the surface 0.29 eV (31%) too low and the 3 recombinations 0.28 eV (22%) too high. In rev-vdW-DF2, 29 differences between them of over 0.2 eV (0.87 on average) were 58% off, and 86% had the right sign. So rev-vdW-DF2 missed our pass mark (0.2 eV and 25%, with differences under 50% off and 85% right in sign). RPBE met it. Trends between faces are barely tested. No measured case had a halogen, a precursor or a large ligand, or was on Mo or a silicide.", "A random 162 steps were searched again on PET-MAD alone, about three times as hard and from another seed. In rev-vdW-DF2 its top was over 0.1 eV lower (about 14% of a typical barrier) in 24, and that much higher in 11. Only 10 of the lower ones were converged saddles that lead to the products, and those were at most 0.5 eV lower.", "As a test of the program alone, VASP made r²SCAN+rVV10 single points on the same structures for 1099 steps of smaller fragments without spin. Its barriers differed from our DFT code's by a mean 0.004 eV (0.6% of their mean size), and by at most 0.03."], "outcome": "The top is a saddle that was converged on DFT's forces, with a negative curvature along its mode. DFT relaxations from its two sides gave the structures before and after it. Those could stop at 0.05 eV/Å, so either may be a shelf and no true minimum.", "top_above_the_reactants_eV": {"rev-vdW-DF2": 1.05, "r²SCAN+rVV10": 1.12, "optB88-vdW": 1.14, "RPBE": 1.34, "range": "0.29 eV, 25% of their mean size (0.09 eV without RPBE)"}, "top_above_the_free_molecule_eV": {"rev-vdW-DF2": 0.61, "r²SCAN+rVV10": 0.65, "optB88-vdW": 0.65, "RPBE": 1.5, "range": "0.89 eV, 104% of their mean size (0.04 eV without RPBE)", "signs": "agree"}, "reaction_energy_eV": {"rev-vdW-DF2": 0.41, "r²SCAN+rVV10": 0.44, "optB88-vdW": 0.52, "RPBE": 0.9, "range": "0.49 eV, 86% of their mean size (0.11 eV without RPBE)", "signs": "agree"}, "rates": {"about": "By transition-state theory, at kT/h over the highest in free energy of the top and the two sides, with no tunnelling, diffusion or count of equivalent paths. Where two fragments meet, a constant is per site, and is to be multiplied by both coverages. The adsorbate's atoms vibrate harmonically on a rigid slab, with imaginary modes and those under 50 cm⁻¹ raised to that, which understates the entropy of what is loosely bound.", "°C": [200, 300, 400], "forward": {"rev-vdW-DF2_zero_point_change_to_the_top_eV": -0.16, "rev-vdW-DF2_prefactor_over_the_top_at_300_°C_per_s": "3.7e+11", "log10_rate_constant_per_s": {"rev-vdW-DF2": [2.1, 3.8, 5.0], "r²SCAN+rVV10": [1.3, 3.1, 4.4], "optB88-vdW": [1.2, 3.0, 4.3], "RPBE": [-1.0, 1.2, 2.8], "range": [3.1, 2.6, 2.2], "range_without_RPBE": [0.9, 0.8, 0.7]}}, "backward": {"rev-vdW-DF2_zero_point_change_to_the_top_eV": -0.03, "rev-vdW-DF2_prefactor_over_the_top_at_300_°C_per_s": "1.4e+13", "log10_rate_constant_per_s": {"rev-vdW-DF2": [6.6, 7.8, 8.7], "r²SCAN+rVV10": [6.2, 7.5, 8.3], "optB88-vdW": [6.9, 8.0, 8.9], "RPBE": [8.7, 9.5, 10.1], "range": [2.5, 2.0, 1.8], "range_without_RPBE": [0.7, 0.5, 0.6]}}, "from_the_gas": {"about": "Of an ideal gas that is trapped at every collision, and then either leaves or takes this step, on 15 sites a nm².", "collisions_per_site_and_s_at_10_Pa": [12000.0, 11000.0, 10000.0], "log10_chance_per_collision": {"rev-vdW-DF2": [-9.2, -8.2, -7.5], "r²SCAN+rVV10": [-9.7, -8.6, -7.8], "optB88-vdW": [-9.6, -8.5, -7.7], "RPBE": [-18.7, -16.1, -14.1], "range": [9.5, 7.9, 6.6], "range_without_RPBE": [0.5, 0.4, 0.3]}}}, "in_rev-vdW-DF2": {"apart": {"CH3CH2CH3*": "no bond to the slab", "CH3CH2CH2*": "C to 1 Si and 2 Ti; H to 1 Ti (×2); C to 1 Ti", "H*": "H to 1 Si and 2 Ti"}, "along_the_path": {"before": {"eV_against_the_top_on_the_structures_mesh": -1.01, "parting_C1–H3_Å": 1.1, "bonded": "no bond to the slab"}, "top": {"eV_against_the_top_on_the_structures_mesh": 0.0, "parting_C1–H3_Å": 1.68, "bonded": "C to 1 Ti (×2); H to 2 Ti; H to 1 Ti"}, "after": {"eV_against_the_top_on_the_structures_mesh": -0.41, "parting_C1–H3_Å": 2.45, "bonded": "C to 2 Ti; H to 2 Ti; C to 1 Ti; H to 1 Ti"}}, "at_the_top": {"bonds_to_the_slab_Å": {"C1–Ti(s)": [2.29], "H3–Ti(s)": [1.81, 2.14], "C5–Ti(s)": [2.54], "H6–Ti(s)": [2.02]}, "own_bonds_Å": {"C1–C5": 1.5, "C5–H6": 1.16, "C5–C8": 1.53}, "bader_charge_e": -0.54, "bader_charges_e": {"C1": -0.25, "C5": -0.01, "C8": 0.03}, "work_function_eV": {"clean": 4.59, "with_it": 4.08}, "d_band_centre_of_the_bonded_atoms_when_clean_eV": 1.05, "largest_move_of_a_slab_atom_Å": 0.32, "wavenumbers_cm-1": "895i 65 87 114 165 226 263 325 447 575 711 776 892 952 1009 1037 1089 1143 1281 1284 1353 1402 1433 1440 1498 1507 2367 2935 2969 2989 3004 3014 3050", "structure_Å": "C1 0.00 0.00 2.00; H2 1.03 -0.35 2.17; H3 -0.56 -0.70 0.58; H4 -0.72 -0.70 2.44; C5 -0.24 1.44 2.37; H6 -0.19 2.15 1.46; H7 -1.27 1.59 2.73; C8 0.79 2.02 3.34; H9 0.72 1.50 4.31; H10 1.81 1.88 2.95; H11 0.62 3.09 3.50; Ti(s) -0.06 0.89 -0.11; Ti(s) -2.00 -1.46 -0.81"}}, "notes": ["In RPBE the reactant lies above the free molecule at this structure, so that method's rates here mean little.", "No barrier was sought between the gas and its adsorbed state."], "run_times": ["a search for a fragment's poses with the learned potential PET-MAD (75 atoms): 521 s on 16 vCPUs (AMD EPYC).", "a search for a step's saddles with the learned potential PET-MAD (75 atoms): 1,222 s on 16 vCPUs (Intel Xeon).", "rev-vdW-DF2 search for a saddle and its ends in our DFT code, with the learned potential PET-MAD choosing the steps, 2 runs (75 atoms): 368 to 782 s each on 16 vCPUs (AMD EPYC).", "rev-vdW-DF2 relaxation of a slab in our DFT code (64 atoms): 52 s on 16 vCPUs (Intel Xeon).", "rev-vdW-DF2 single point on a slab in our DFT code, with a search for lower electronic states, 3 runs (64 to 75 atoms): 33 to 312 s each on 16 vCPUs (AMD EPYC, Intel Xeon).", "r²SCAN+rVV10 single point on a slab in our DFT code, with a search for lower electronic states, 2 runs (64 to 75 atoms): 89 to 376 s each on 16 vCPUs (AMD EPYC, Intel Xeon).", "optB88-vdW single point on a slab in our DFT code, with a search for lower electronic states, 2 runs (64 to 75 atoms): 43 to 60 s each on 16 vCPUs (AMD EPYC, Intel Xeon).", "RPBE single point on a slab in our DFT code, with a search for lower electronic states, 2 runs (64 to 75 atoms): 33 to 41 s each on 16 vCPUs (AMD EPYC).", "searches for saddles and their ends with a learned potential, and not DFT (75 atoms): 22 s on one shared H100.", "rev-vdW-DF2 force constants of an adsorbate by finite differences in our DFT code, 2 runs (75 atoms): 316 to 942 s each on 16 vCPUs (AMD EPYC, Intel Xeon)."]}